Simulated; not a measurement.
{"series": "A molecule breaks one of its bonds on a bare surface (the surface: a free sheet of graphene)", "what_changes": "the etchant", "about": "These values are gathered from the members' own records, and the series may have further members that aren't given here. A pair of members is compared in the methods that have both. The methods disagree on it if two put it in opposite orders, each by more than any stated margin, and it's otherwise too close to tell if one is within that margin. Signs are counted likewise. A percentage is null where the mean size is within the margin. Agreement between methods doesn't show that they're right.", "quantities": [{"quantity": "the barrier from the lowest earlier minimum on the surface to the saddle, in eV", "methods_and_checks": ["Plane-wave PAW DFT on slabs in the DFT code, with no zero-point terms. A learned potential proposed the structures, r²SCAN+rVV10 converged them, and any other method is a single point on those. This sort of step hasn't been checked against measurements. Where 17 saddles from the same search were set against experiments, mostly for small molecules on silicon and metals, r²SCAN+rVV10's energy from the gas was off by 0.38 eV on average (70% of their mean size), and too low in 16. In a related check of 14 measured bonds of H, O, Cl and I atoms to metals, r²SCAN+rVV10 overbound by a mean 12% (28% in the four with a halogen), where RPBE erred by 5%. RPBE has no dispersion term, so can put a state that dispersion binds, as it does a large adsorbed molecule, far too high. The methods' agreement is therefore also counted without it."]}, {"quantity": "the largest rise on the whole way from the reactants to the products, any desorption included, in eV", "methods_and_checks": ["Plane-wave PAW DFT on slabs in the DFT code, with no zero-point terms. A learned potential proposed the structures, r²SCAN+rVV10 converged them, and any other method is a single point on those. This sort of step hasn't been checked against measurements. Where 17 saddles from the same search were set against experiments, mostly for small molecules on silicon and metals, r²SCAN+rVV10's energy from the gas was off by 0.38 eV on average (70% of their mean size), and too low in 16. In a related check of 14 measured bonds of H, O, Cl and I atoms to metals, r²SCAN+rVV10 overbound by a mean 12% (28% in the four with a halogen), where RPBE erred by 5%. RPBE has no dispersion term, so can put a state that dispersion binds, as it does a large adsorbed molecule, far too high. The methods' agreement is therefore also counted without it."]}, {"quantity": "the saddle's energy from the gas, in eV", "methods_and_checks": ["Plane-wave PAW DFT on slabs in the DFT code, with no zero-point terms. A learned potential proposed the structures, r²SCAN+rVV10 converged them, and any other method is a single point on those. This sort of step hasn't been checked against measurements. Where 17 saddles from the same search were set against experiments, mostly for small molecules on silicon and metals, r²SCAN+rVV10's energy from the gas was off by 0.38 eV on average (70% of their mean size), and too low in 16. In a related check of 14 measured bonds of H, O, Cl and I atoms to metals, r²SCAN+rVV10 overbound by a mean 12% (28% in the four with a halogen), where RPBE erred by 5%. RPBE has no dispersion term, so can put a state that dispersion binds, as it does a large adsorbed molecule, far too high. The methods' agreement is therefore also counted without it."]}, {"quantity": "the reaction energy, in eV", "methods_and_checks": ["Plane-wave PAW DFT on slabs in the DFT code, with no zero-point terms. A learned potential proposed the structures, r²SCAN+rVV10 converged them, and any other method is a single point on those. This sort of step hasn't been checked against measurements. Where 17 saddles from the same search were set against experiments, mostly for small molecules on silicon and metals, r²SCAN+rVV10's energy from the gas was off by 0.38 eV on average (70% of their mean size), and too low in 16. In a related check of 14 measured bonds of H, O, Cl and I atoms to metals, r²SCAN+rVV10 overbound by a mean 12% (28% in the four with a halogen), where RPBE erred by 5%. RPBE has no dispersion term, so can put a state that dispersion binds, as it does a large adsorbed molecule, far too high. The methods' agreement is therefore also counted without it. A member's note names its product. In a plain one just one of the gas's bonds has parted, no halogen has taken the site of one of the surface's anions, and no two of those have bonded. A product that has reacted further can lie far lower, and so doesn't compare with plain ones."], "members": [{"member": "ClF₃", "note": "Its path ends as ClF₂ (near the surface, with no covalent bond to it) + F (on 1 C), where the ClF₂ is held as an anion, with a Bader charge of -0.7. It's to the lowest product found. The path's own is -0.61 eV in r²SCAN+rVV10. The lowest product found with no other bond of the gas parted is another form of ClF₂ (near the surface, with no covalent bond to it) + F (on 1 C), where the ClF₂ is held as an anion, with a Bader charge of -0.7.", "r²SCAN+rVV10": -0.76, "rev-vdW-DF2": -0.86, "RPBE": -0.22}, {"member": "F₂", "note": "Its path ends as 2 F (near the surface, with no covalent bond to it), where those two aren't free atoms, but lie 1.9 Å apart as the molecule's anion. It's to the lowest product found, which is at another bond or site than the path. The path's own is -0.63 eV in r²SCAN+rVV10. The lowest product found is 2 F (each on 1 C).", "r²SCAN+rVV10": -2.02, "rev-vdW-DF2": -1.99, "RPBE": -1.44}, {"member": "O₂", "note": "Its own record lists a doubt. Its path ends as 2 O (each on 2 C). It's to the lowest product found, which is at another bond or site than the path. The path's own is +1.86 eV in r²SCAN+rVV10. The lowest product found is another form of 2 O (each on 2 C).", "r²SCAN+rVV10": 1.63, "rev-vdW-DF2": 1.42, "RPBE": 2.04}, {"member": "O₃", "note": "Its own record lists a doubt. Its path ends as O (on 2 C) + O₂ (near the surface, with no covalent bond to it).", "r²SCAN+rVV10": -0.89, "rev-vdW-DF2": -0.47, "RPBE": -0.12}], "agreement": {"margin": 0.03, "all methods but RPBE": {"on_each_member's_sign": {"agree": 4, "disagree": 0}, "on_each_pair's_order": {"agree": 5, "disagree": 1}}, "all methods": {"on_each_member's_sign": {"agree": 4, "disagree": 0}, "on_each_pair's_order": {"agree": 5, "disagree": 1}}, "rev-vdW-DF2 against r²SCAN+rVV10": {"on_each_member's_sign": {"agree": 4, "disagree": 0}, "on_each_pair's_order": {"agree": 5, "disagree": 1}, "mean_difference": 0.035, "mean_absolute_difference_as_percent_of_the_mean_size": 14.3, "mean_absolute_difference_in_changes_between_members_as_percent_of_their_mean_size": 18.2}, "RPBE against r²SCAN+rVV10": {"on_each_member's_sign": {"agree": 4, "disagree": 0}, "on_each_pair's_order": {"agree": 5, "disagree": 1}, "mean_difference": 0.575, "mean_absolute_difference_as_percent_of_the_mean_size": 43.4, "mean_absolute_difference_in_changes_between_members_as_percent_of_their_mean_size": 10.1}}}, {"quantity": "the adsorption energy, in eV", "methods_and_checks": ["Plane-wave PAW DFT on slabs in the DFT code, with no zero-point terms. A learned potential proposed the structures, r²SCAN+rVV10 converged them, and any other method is a single point on those. This sort of step hasn't been checked against measurements. Where 17 saddles from the same search were set against experiments, mostly for small molecules on silicon and metals, r²SCAN+rVV10's energy from the gas was off by 0.38 eV on average (70% of their mean size), and too low in 16. In a related check of 14 measured bonds of H, O, Cl and I atoms to metals, r²SCAN+rVV10 overbound by a mean 12% (28% in the four with a halogen), where RPBE erred by 5%. RPBE has no dispersion term, so can put a state that dispersion binds, as it does a large adsorbed molecule, far too high. The methods' agreement is therefore also counted without it."], "members": [{"member": "O₂", "note": "Its own record lists a doubt.", "r²SCAN+rVV10": -0.12, "rev-vdW-DF2": -0.11, "RPBE": 0.07}, {"member": "O₃", "note": "Its own record lists a doubt.", "r²SCAN+rVV10": -0.4, "rev-vdW-DF2": -0.4, "RPBE": -0.07}], "agreement": {"margin": 0.03, "all methods but RPBE": {"on_each_member's_sign": {"agree": 2, "disagree": 0}, "on_each_pair's_order": {"agree": 1, "disagree": 0}}, "all methods": {"on_each_member's_sign": {"agree": 1, "disagree": 1}, "on_each_pair's_order": {"agree": 1, "disagree": 0}}, "rev-vdW-DF2 against r²SCAN+rVV10": {"on_each_member's_sign": {"agree": 2, "disagree": 0}, "on_each_pair's_order": {"agree": 1, "disagree": 0}, "mean_difference": 0.005, "mean_absolute_difference_as_percent_of_the_mean_size": 1.9, "mean_absolute_difference_in_changes_between_members_as_percent_of_their_mean_size": 3.6}, "RPBE against r²SCAN+rVV10": {"on_each_member's_sign": {"agree": 1, "disagree": 1}, "on_each_pair's_order": {"agree": 1, "disagree": 0}, "mean_difference": 0.26, "mean_absolute_difference_as_percent_of_the_mean_size": 100.0, "mean_absolute_difference_in_changes_between_members_as_percent_of_their_mean_size": 50.0}}}]}